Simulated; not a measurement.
{"formula": "Ce3Ni4Si4", "space_group": "Immm", "property": "magnetic ground state among collinear orders", "method": {"name": "r²SCAN", "program": "dft", "known_error": "On compounds of Ce, Yb and the actinides in our tests, it told rightly whether a magnet has a net moment or is an antiferromagnet in 29 of 41, and gave moments to 30 of 43 that have no magnetic order. Its competing phases and elements may have used any of our builds. Put on one zero, their energies agreed within 0.13 meV per atom in nine of ten, but about one magnetic run in fifty ended in another state."}, "notes": ["The moments are spins alone, and a site's is that within a sphere whose radius is about 0.4 of its atom's shortest bond.", "A label such as Ce2 counts that element's sites, in the structure's order.", "r²SCAN leaves the 4f electron of trivalent Ce at the Fermi level, which can make an insulator a metal. A partly filled 4f shell has several states in r²SCAN, and a calculation can end in one that is up to 0.1 eV per atom above the lowest.", "r²SCAN can give a metal moments that are too large, or that the real one lacks, and can choose the wrong order.", "The moment on Ce is the spin alone, without the orbital moment, which opposes the spin and is usually larger."], "caution": "Some of these results are doubtful; see the notes after them.", "structure": {"cell": {"a": 4.024, "b": 4.04, "c": 23.23}, "sites": [["Ce", "2a", 0, 0, 0], ["Ce", "4j", 0.5, 0, 0.3499], ["Ni", "4i", 0, 0, 0.249], ["Ni", "4j", 0.5, 0, 0.0984], ["Si", "4i", 0, 0, 0.4484], ["Si", "4j", 0.5, 0, 0.1991]], "relaxed_in": "r²SCAN", "starting_structure": "a calculated one from the Materials Project"}, "values": {"magnetic_order": "antiferromagnetic", "kind_of_order_is_decided_in_this_method": true, "net_moment_μB_per_formula_unit": 0.0, "site_moments_μB": {"Ce2": [0.53, -0.53], "Ni2": [0.09, -0.09]}, "list_of_orders": [{"order": "the ground state's order (spins opposed in all of the Ce2–Ce2 pairs at 5.44 Å and all at 6.98 Å)", "energy_meV_per_magnetic_atom": -6.8}, {"order": "spins opposed in none of the Ce1–Ce2 pairs at 4.03 Å, none of the Ce1–Ce1 pairs at 4.04 Å, all of the Ce2–Ce2 pairs at 5.44 Å and none at 6.98 Å (0.5 μB on Ce)", "energy_meV_per_magnetic_atom": -6.6}, {"order": "spins opposed in all of the Ce1–Ce2 pairs at 4.03 Å, half of the Ce1–Ce1 pairs at 4.04 Å, half of the Ce2–Ce2 pairs at 5.44 Å and none at 6.98 Å (0.5 μB on Ce)", "energy_meV_per_magnetic_atom": -0.2}, {"order": "parallel spins (0.5 μB on Ce)", "energy_meV_per_magnetic_atom": 0}]}, "ground_state": {"method": "r²SCAN", "program": "dft", "energy_above_hull_meV_per_atom": 0}, "notes_on_the_results": {"notes": ["By their coarse meshes of k-points, the list's energies can be several meV off.", "Spins are parallel out to 4.04 Å, and opposed in all of the Ce2–Ce2 pairs at 5.45 Å and in none at 5.70 Å. The spins form alternating (001) layers, 4.6 to 7.0 Å apart.", "This is the lowest state found from 12 collinear starts. The list's distances and energies, per magnetic atom, are from rougher runs with fewer k-points, on the structure relaxed from parallel spins. With the two compared states relaxed and with the full k-points, this state lies 8.6 meV per magnetic atom below parallel spins. The list leaves out further states, from +4.0 up. The atoms that count as magnetic here are 2/3 of the Ce."]}}